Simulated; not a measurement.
{"formula": "Zr9Nb4O3", "space_group": "P6_3/mmc", "property": "relaxed structure and formation energy", "method": {"name": "r²SCAN", "program": "dft", "known_error": "On alloys and other crystals with few anions or none in our tests, it missed measured formation enthalpies by 0.05 eV per atom and volumes by 1.5% on average. Its competing phases and elements may have used any of our builds. Put on one zero, their energies agreed within 0.13 meV per atom in nine of ten, but about one magnetic run in fifty ended in another state."}, "notes": ["A learned potential took the relaxation's first steps, and DFT finished it. No distortion of lower symmetry was looked for, except any that an order of spins or orbitals brings, so the crystal may be unstable against one.", "The hull is built from a list of measured and predicted phases of these elements, in the same method. Most of those were relaxed by a learned potential and then loosely by DFT, which in a few left the potential's cell as it was.", "In our tests the cohesive energies of 22 transition metals missed by 0.4 eV per atom on average, and a compound carries its elements' errors in proportion.", "The states at the Fermi level are averaged over about 0.1 eV.", "A label such as Zr1 counts that element's sites, in the structure's order.", "The formation energy is relative to ω-Zr (lower in r²SCAN than its usual form), bcc Nb and O₂ molecules.", "Our list of phases has no other structure of this formula, so none was compared."], "structure": {"cell": {"a": 8.78, "c": 8.6}, "sites": [["Zr", "6h", 0.4535, 0.907, 0.25], ["Zr", "12k", 0.2085, 0.417, 0.5618], ["Nb", "2a", 0, 0, 0], ["Nb", "6h", 0.1107, 0.2214, 0.25], ["O", "6g", 0.5, 0, 0]], "relaxed_in": "r²SCAN", "before_relaxation": {"source": "a guess, made by putting other elements into another crystal's structure, and relaxing or resizing it with learned potentials", "space_group": "P6_3/mmc", "cell": {"a": 8.772, "c": 8.621}, "sites": [["Zr", "6h", 0.4546, 0.9092, 0.25], ["Zr", "12k", 0.2085, 0.417, 0.561], ["Nb", "2a", 0, 0, 0], ["Nb", "6h", 0.1115, 0.223, 0.25], ["O", "6g", 0.5, 0, 0]]}}, "values": {"formation_energy_eV_per_atom": -1.142, "energy_above_hull_meV_per_atom": 0, "cohesive_energy_eV_per_atom": 6.48, "band_gap_eV": 0.0, "states_at_fermi_level_per_eV_per_atom": 0.58, "unenhanced_sommerfeld_coefficient_mJ_per_K2_per_mol_of_atoms": 1.38, "density_g_per_cm3": 7.18, "volume_Å3_per_atom": 17.94, "magnetic_order": "none", "dimensions_of_bonding": 3, "is_polar": false, "nearest_neighbours_Å": {"Zr–O": 2.26, "Nb–Nb": 2.73}, "neighbours": {"Zr1": "2 O at 2.26 Å (144° apart), 2 Nb at 2.93 Å and 10 Zr (2 at 3.16, 4 at 3.25 and 4 at 3.27 Å)", "Zr2": "2 O at 2.34 Å (139° apart), 4 Nb (1 at 3.07, 2 at 3.19 and 1 at 3.21 Å) and 9 Zr at 3.24 to 3.34 Å", "Nb1": "6 Nb at 2.73 Å and 6 Zr at 3.21 Å [icosahedron]", "Nb2": "4 Nb (2 at 2.73 and 2 at 2.92 Å) and 8 Zr (2 at 2.93, 2 at 3.07 and 4 at 3.19 Å) [icosahedron]", "O": "6 Zr (2 at 2.26 and 4 at 2.34 Å) [OZr₆ octahedron]"}, "lowest_mixture_of_other_formulas": [{"formula": "Zr3O", "space_group": "R-3c", "share_of_atoms": 0.75, "formation_energy_eV_per_atom": -1.52, "structure_is_from": "the Materials Project"}, {"formula": "Nb", "share_of_atoms": 0.25}], "energy_above_that_mixture_meV_per_atom": -1}, "notes_on_the_results": {"notes": ["The relaxed crystal is itself among the listed phases, one built by analogy with a form of Zr₉Re₄O₃.", "No lower state came from starting with parallel or opposed spins."]}, "run_times": {"relaxation_and_ground_state": ["The learned potential PET-MAD, first guess at the structure, which DFT may not use (32 atoms): 10 s on 4 vCPUs (AMD EPYC).", "r²SCAN single point, 2 runs (32 atoms): 26 s (4×4×4 k-mesh, light settings) and 78 s (3×3×3 k-mesh, spin-polarised) on 4 vCPUs (Intel Xeon).", "r²SCAN single point, 9 runs: from 14 s (32 atoms, 4×4×4 k-mesh, spin-polarised, light settings) to 1.9 min (64 atoms, 32 k-points, spin-polarised, light settings) on 16 vCPUs, summing to 5.2 min.", "r²SCAN relaxation (32 atoms, 5×5×5 k-mesh, 5 steps): 16 s on 16 vCPUs (AMD EPYC).", "r²SCAN single point with band energies (32 atoms, 5×5×5 k-mesh, bands at 58 k-points): 18 s on 16 vCPUs (AMD EPYC).", "Together these used 1.7 vCPU-hours."]}}